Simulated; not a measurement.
{"formula": "LaPtSn", "space_group": "Pnma", "property": "Mössbauer parameters", "of": {"nucleus": "119Sn"}, "method": {"name": "r²SCAN", "program": "dft", "known_error": "In our tests its isomer shifts missed 27 measured ones by 0.12 mm/s on average, and its splittings were typically a quarter off, and too large for tin(II)."}, "notes": ["The parameters are for atoms at rest. Velocities are for the γ ray of 23.87 keV. The splitting has the sign of eQVzz, for the excited level's tabulated quadrupole moment Q of −132 mb (Stone, IAEA, INDC(NDS)-0833, 2021).", "The isomer shift is against CaSnO₃ or SnO₂, from the density at the nucleus by a straight line that is fitted to the measured shifts of 27 sites. How well it ranks similar crystals hasn't been tested.", "Spin–orbit coupling is left out, which can move the gradients at and beside Pt and Sn. In our tests it moved some heavy elements' by next to nothing, and Bi's in Bi₂Se₃ by over half.", "The remaining notes are on the crystal's structure and ground state.", "A real form can lie above another if it is made at high pressure or temperature. DFT can also misrank two forms, as r²SCAN puts rutile above anatase, and hcp Co above bcc."], "values": {"sites": {"Sn": {"isomer_shift_mm_per_s": 1.76, "quadrupole_splitting_mm_per_s": -0.67, "Vzz_1e21_V_per_m2": 7.96, "asymmetry": 0.24, "Vzz_axis": "at 85° to its shortest bond (to Pt)"}}}, "structure": {"cell": {"a": 7.624, "b": 4.694, "c": 8.106}, "sites": [["La", "4c", 0.0154, 0.25, 0.1954], ["Pt", "4c", 0.2921, 0.25, 0.9092], ["Sn", "4c", 0.1749, 0.25, 0.5835]], "relaxed_in": "r²SCAN", "starting_structure": "a calculated one from the Materials Project"}, "ground_state": {"method": "r²SCAN", "program": "dft", "energy_above_hull_meV_per_atom": 14, "magnetic_order": "none"}, "notes_on_the_results": {"notes": ["By Löwdin's projections, Sn's valence shell holds 1.38 s and 2.95 p electrons, of which the p orbital along the axis of Vzz holds 0.95 electrons, and the two across it 1.00 each on average. These counts move charge from anions to cations, so they compare only between sites with like neighbours, and to about 0.03 electron. In our tests an imbalance of under 0.2 electron followed the gradient poorly. In a few test crystals an s electron was worth about +3.6 mm/s of shift, and a p electron −0.4.", "The remaining notes are on the crystal's structure and ground state.", "The crystal lies 14 meV per atom above another structure of this formula, one from the Materials Project in space group P-62m."]}, "run_times": {"this_property": ["r²SCAN single point with electric field gradients, 2 runs (12 atoms): 11 s (320 k-points) and 15 s (648 k-points) on 16 vCPUs (AMD EPYC).", "r²SCAN single point (12 atoms, 320 k-points): 12 s on 16 vCPUs (AMD EPYC).", "Together these used 10 vCPU-minutes."]}}